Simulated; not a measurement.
{"formula": "CoO2", "space_group": "C2/m", "property": "a calculation that gave no result", "of": {"calculation": "magnetocrystalline anisotropy", "settings": {"functional": "r2SCAN", "self-consistent": false}}, "method": {"name": "magnetocrystalline anisotropy, for the crystal as relaxed in r²SCAN+U+rVV10 (U = 2.3 eV on Co)", "program": "dft"}, "notes": ["The remaining notes are on the crystal's structure and ground state.", "In our tests on oxides, the gap in r²SCAN with a U missed measured ones by 0.5 eV on average, and was about as often too wide as too narrow.", "r²SCAN+U+rVV10 can choose the wrong magnetic order, or give one to a crystal that really has none."], "caution": "The crystal's structure or ground state is in some doubt; see the notes after the results.", "structure": {"cell": {"a": 4.895, "b": 2.783, "c": 4.68, "beta": 111.01}, "sites": [["Co", "2a", 0, 0, 0], ["O", "4i", 0.2597, 0, 0.7871]], "relaxed_in": "r²SCAN+U+rVV10 (U = 2.3 eV on Co)", "starting_structure": "a calculated one from the Materials Project"}, "ground_state": {"method": "r²SCAN+U+rVV10", "program": "dft", "energy_above_hull_meV_per_atom": 200, "magnetic_order": "antiferromagnetic"}, "notes_on_the_results": {"notes": ["The anisotropy is not settled, since the spins' response to spin–orbit coupling comes out unstable. An unstable response may be the method's fault, or the calculated collinear order may be no minimum.", "The remaining notes are on the crystal's structure and ground state.", "The crystal's structure is within 0.1 Å of space group R-3m.", "The crystal's relaxation began in space group P-1 with 12 atoms in the primitive cell, and ended within 0.03 Å of the higher symmetry of space group C2/m.", "Another structure of this formula, one from our own calculations in space group Pnnm, lies 85 meV per atom below the crystal.", "Another structure of this formula, in space group C2/m, lies 52 meV per atom below the crystal."]}, "run_times": {"this_calculation": ["r²SCAN single point with force-theorem magnetic anisotropy, stopped by an error, 3 runs (24 atoms, 50 k-points, spin-polarised): 7.2 to 7.8 min each on 16 vCPUs (Intel Xeon), summing to 22 min."]}}